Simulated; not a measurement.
{"material": "amorphous As₃₇Ge₂₈Se₃₅", "family": "selector and phase-change alloys", "design": {"base": "Se", "second": "Ge", "second_percent": 28, "third": "As", "third_percent": 37, "fourth": null, "fourth_percent": 0}, "nominal_atomic_percent": {"As": 37.0, "Ge": 28.0, "Se": 35.0}, "method": "One cell of this glass, which learned potentials quenched from the melt and DFT then relaxed. One cell's values scatter about the glass's. The melts were cooled under a load, which was chosen to bring six trial glasses near their measured densities. So fast a quench leaves more disorder than a real glass has, and the composition may really crystallise or unmix. VASP then calculated the cells in r²SCAN+rVV10 at one k-point, without spin. A cell counts as relaxed if no force is over 0.15 eV/Å. A learned potential proposes how the ions follow a strain or a field, and directions in which it slides are pinned. That can leave one cell's modulus a fifth too high. The moduli are Voigt's averages, an upper bound. Neighbours are counted within 0.4 Å of the sum of their covalent radii but not across four-membered rings, and their means are over the atoms. The mean bond length averages each kind of bond's median. The formation energy is from the elements' crystals and molecules, whose runs had their own cutoff and k-meshes, with no correction. The electrons' responses are plain r²SCAN's. The spectrum is of independent electrons on a finer mesh, with the empty bands raised by HSE06's shift. Tauc's line is fitted where α is 100,000 to 400,000 per cm. The index is at 1550 nm, from that spectrum alone. The index leaves out the defects' absorption, below the Tauc gap or under 0.25 eV in r²SCAN. A nearly gapless cell's index can be a fifth from the others'.", "check_against_measurements": {"summary": "Against measurements on chalcogenide films and glasses, this method's mean error, and its root-mean-square error in a change, were: density 3% low and 4% (32 cases, and 1 with no value); Young's modulus 14% low and 20% (32 cases); index 7% high and 11% (18 cases); dielectric constant κ 4% high and 24% (8 cases, and 2 with no value); Tauc gap 22% low and 29% (27 cases). Over amorphous materials of all sorts, they were 1% high and 2% for 50 bond lengths, and 1% high and 13% for 53 coordination numbers. Between like materials the Tauc gap did no better than predicting no change. There were too few cases to judge dielectric constant κ. No formation energy or thermal conductivity was compared.", "properties": {"density": {"bar": "met", "least_change_taken_as_resolved": "10%"}, "Young's modulus": {"bar": "missed, with an error in a change of 20%, against a bar of 13% and 44% for predicting no change", "least_change_taken_as_resolved": "22%"}, "refractive index": {"bar": "missed, with an error in a change of 11%, against a bar of 3.5% and 22% for predicting no change", "least_change_taken_as_resolved": "13%"}, "mean bond length": {"bar": "missed, with an error in a change of 2.7% among films, against a bar of 2% and 22% for predicting no change", "least_change_taken_as_resolved": "4%"}, "mean coordination number": {"bar": "missed, with an error in a change of 13% (15% among films), against a bar of 10% and 69% for predicting no change", "least_change_taken_as_resolved": "17%"}}, "failed": {"Tauc gap, between like materials": "an error in a change of 29%, against a bar of 9% and 24% for predicting no change"}}, "atoms_in_the_cell": {"As": 36, "Ge": 27, "Se": 34}, "density_g_per_cm3": 4.728, "youngs_modulus_gpa": 32.259, "mean_coordination": 2.948, "mean_bond_length_angstrom": 2.459, "formation_energy_ev_per_atom": -0.043, "bulk_modulus_gpa": 24.594, "shear_modulus_gpa": 12.587, "failures": [], "structure_from_the_learned_potential": {"cubic_cell_side_angstrom": 13.726, "positions_angstrom": {"As": [[11.132, 1.71, 5.155], [6.135, 1.828, 8.352], [12.776, 10.098, 2.911], [6.181, 2.687, 10.676], [9.107, 9.498, 2.094], [8.157, 0.75, 12.72], [9.7, 1.147, 10.845], [9.586, 8.678, 13.547], [2.791, 10.953, 4.492], [0.192, 10.904, 11.036], [5.765, 3.277, 5.413], [5.753, 12.858, 0.257], [12.859, 9.595, 8.013], [6.469, 4.45, 1.515], [3.02, 5.631, 10.694], [0.531, 7.724, 8.903], [2.227, 9.615, 11.632], [6.062, 12.915, 2.682], [13.235, 0.54, 10.122], [11.601, 0.026, 11.897], [1.002, 7.494, 12.042], [6.327, 10.483, 0.183], [9.59, 0.429, 2.088], [11.115, 8.218, 2.782], [0.979, 0.406, 5.195], [11.256, 7.005, 0.61], [5.973, 8.746, 11.62], [13.31, 11.715, 1.114], [9.382, 2.418, 0.611], [2.034, 12.97, 3.301], [1.176, 13.142, 11.584], [6.341, 13.085, 8.656], [2.113, 11.517, 7.988], [12.34, 10.522, 12.948], [4.362, 9.493, 1.161], [12.418, 13.376, 4.62]], "Ge": [[13.254, 8.37, 0.08], [1.496, 2.69, 4.321], [8.634, 12.969, 9.736], [10.955, 8.153, 7.402], [2.407, 10.792, 0.309], [2.915, 13.095, 9.789], [9.396, 0.491, 6.436], [2.483, 9.25, 9.099], [8.815, 10.954, 6.798], [7.439, 7.971, 3.122], [4.777, 4.303, 3.366], [0.295, 2.748, 10.885], [4.134, 0.49, 3.421], [6.779, 5.054, 10.125], [11.984, 4.23, 8.277], [0.517, 7.175, 6.495], [4.84, 10.787, 3.142], [3.71, 3.129, 10.566], [11.624, 2.014, 13.394], [5.063, 6.853, 10.215], [12.04, 13.611, 2.164], [10.368, 4.477, 10.381], [7.853, 9.256, 10.04], [9.456, 7.505, 9.263], [8.339, 4.447, 3.147], [7.52, 7.4, 13.023], [1.73, 5.685, 4.847]], "Se": [[3.396, 12.99, 13.703], [12.545, 2.212, 7.022], [0.534, 4.331, 9.119], [11.986, 6.095, 6.431], [7.97, 12.627, 5.338], [3.976, 11.605, 6.499], [2.939, 1.57, 8.785], [8.507, 2.225, 7.811], [13.282, 1.751, 1.345], [0.155, 4.473, 3.495], [10.357, 12.488, 8.01], [3.594, 6.39, 3.515], [6.117, 9.325, 4.554], [7.989, 5.217, 12.21], [10.522, 4.231, 2.555], [2.532, 3.845, 6.126], [3.233, 2.572, 2.434], [2.72, 6.125, 13.036], [11.181, 6.823, 10.714], [6.982, 9.893, 7.92], [7.599, 2.374, 4.125], [4.382, 8.013, 8.199], [5.118, 12.677, 10.682], [9.099, 11.017, 11.061], [10.011, 9.362, 5.544], [0.734, 8.542, 2.177], [12.416, 3.955, 12.236], [7.915, 6.235, 4.681], [6.086, 6.833, 1.283], [9.133, 12.647, 0.266], [4.649, 1.157, 5.65], [8.432, 5.513, 8.39], [2.223, 2.446, 12.31], [0.024, 9.367, 5.776]]}}, "structure_relaxed_by_dft": {"cubic_cell_side_angstrom": 13.713, "positions_angstrom": {"As": [[11.116, 1.766, 5.117], [6.117, 1.795, 8.309], [12.76, 9.749, 3.05], [6.229, 2.675, 10.611], [9.106, 9.433, 2.104], [8.17, 0.8, 12.752], [9.653, 1.18, 10.818], [9.491, 8.652, 13.516], [2.786, 10.898, 4.497], [0.232, 10.932, 11.14], [5.579, 3.354, 5.294], [5.755, 12.845, 0.186], [12.743, 9.824, 7.91], [6.55, 4.393, 1.428], [3.123, 5.664, 10.582], [0.195, 8.211, 9.331], [2.264, 9.629, 11.714], [6.069, 12.888, 2.624], [13.234, 0.558, 10.163], [11.539, 0.03, 11.867], [1.15, 7.405, 11.945], [6.482, 10.498, 0.158], [9.673, 0.442, 2.144], [11.02, 7.962, 2.796], [1.057, 0.484, 5.242], [11.145, 6.93, 0.534], [5.925, 8.953, 11.713], [13.288, 11.493, 1.333], [9.477, 2.44, 0.666], [1.978, 12.935, 3.337], [1.209, 13.204, 11.658], [6.344, 13.03, 8.642], [2.046, 11.623, 8.003], [12.326, 10.538, 12.999], [4.513, 9.453, 1.139], [12.468, 13.427, 4.71]], "Ge": [[13.186, 8.261, 13.663], [1.551, 2.749, 4.26], [8.643, 12.952, 9.725], [10.948, 8.228, 7.435], [2.446, 10.616, 0.396], [2.906, 13.158, 9.811], [9.338, 0.519, 6.344], [2.386, 9.385, 9.148], [8.801, 10.945, 6.761], [7.401, 7.94, 3.117], [4.737, 4.248, 3.133], [0.294, 2.802, 10.874], [4.107, 0.436, 3.346], [6.673, 5.103, 9.938], [11.928, 4.276, 8.332], [0.773, 6.903, 7.122], [4.872, 10.757, 3.145], [3.762, 3.147, 10.53], [11.688, 1.973, 13.406], [5.073, 7.045, 10.048], [12.092, 13.493, 2.241], [10.256, 4.473, 10.346], [7.847, 9.307, 10.127], [9.444, 7.568, 9.312], [8.313, 4.408, 3.172], [7.412, 7.422, 13.011], [1.587, 5.933, 4.636]], "Se": [[3.374, 12.845, 13.71], [12.436, 2.224, 7.075], [0.538, 4.312, 9.039], [12.013, 6.14, 6.619], [7.896, 12.589, 5.305], [3.922, 11.66, 6.499], [2.997, 1.621, 8.742], [8.496, 2.218, 7.783], [13.431, 1.492, 1.225], [0.061, 4.342, 3.453], [10.321, 12.508, 7.935], [3.479, 6.224, 3.028], [6.078, 9.264, 4.592], [7.776, 5.269, 12.114], [10.536, 4.179, 2.666], [2.618, 4.039, 5.922], [3.239, 2.448, 2.278], [3.084, 6.165, 12.955], [11.137, 6.784, 10.773], [6.996, 9.91, 7.976], [7.513, 2.358, 4.117], [4.127, 8.123, 8.033], [5.095, 12.622, 10.678], [9.219, 11.032, 11.049], [9.97, 9.332, 5.508], [0.644, 8.239, 2.08], [12.42, 3.954, 12.281], [7.897, 6.215, 4.68], [6.049, 6.801, 1.292], [9.198, 12.68, 0.281], [4.55, 1.19, 5.559], [8.534, 5.535, 8.362], [2.254, 2.508, 12.278], [0.308, 9.083, 6.013]]}}, "run_times": ["melt and quench on a learned NEP in LAMMPS, and an anneal on PET-MAD-S 1.6, 6 runs (97 to 103 atoms): 1,687 to 1,845 s each on 4 vCPUs (AMD EPYC).", "r²SCAN+rVV10 relaxation in VASP, 6 runs (97 to 103 atoms): 539 to 2,002 s each on 16 vCPUs (AMD EPYC, Intel Xeon).", "r²SCAN response to a field in VASP, 4 runs (97 to 103 atoms): 1,143 to 4,625 s each on 16 vCPUs (AMD EPYC, Intel Xeon).", "r²SCAN+rVV10 force constants in VASP, 4 runs (97 to 103 atoms): 400 to 812 s each on 16 vCPUs (AMD EPYC).", "r²SCAN+rVV10 elastic constants in VASP, 6 runs (97 to 103 atoms): 691 to 1,659 s each on 16 vCPUs (AMD EPYC, Intel Xeon).", "HSE06 levels in VASP, 4 runs (97 to 103 atoms): 132 to 413 s each on 16 vCPUs (AMD EPYC, Intel Xeon).", "r²SCAN optical spectrum in VASP, 4 runs (97 to 103 atoms): 588 to 1,011 s each on 16 vCPUs (AMD EPYC)."]}